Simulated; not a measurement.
{"material": "RhO₂ on diamond(001)", "family": "contacts to diamond", "design": {"semiconductor": "diamond", "face": "(001)", "contact": "RhO2", "termination": null}, "name": "RhO₂ on diamond(001)", "semiconductor": "diamond", "semiconductor_face": "(001)", "contact": "RhO2", "contact_structure": "relaxed from COD 1538934", "contact_space_group": "P4_2/mnm", "spin": "none, so any magnetic order is left out", "terminating_element": null, "segregated_element": null, "method": "Periodic cells of alternating semiconductor and contact, each with two interfaces and its own orientation of the contact, which takes the strain. The learned potential PET-MAD chose each cell's endings and arrangement. Our DFT code then relaxed all but the semiconductor's middle in r²SCAN (PAW, 480 eV). A barrier joins r²SCAN's Fermi level to the bulk's HSE06 band edges through the electrostatic potential in that middle, with spin–orbit coupling in the valence edge. It and the interface energy are means of the cell's two interfaces. The interface energy is against the bulk semiconductor and the strained contact, whose strain energy is the learned potential's, at the chemical potentials given, which are in the middle of any range that is left free, and against the pure element for any added atoms. That with no reservoir has each cell at the potentials that favour it least, of those that the two crystals allow. A relaxation has settled once its forces are under 0.12 eV/Å and the next step promises under 0.03 eV, or once they are under 0.35 eV/Å and two steps have gained under 0.03 eV.", "check_against_measurements": {"summary": "This method failed its comparison with measurements on such contacts. Against published hole barriers of 38 contacts on bare or terminated diamond, it was 0.62 eV off (root mean square), and 0.31 eV too high on average. The difference between two contacts or terminations was 0.66 eV off, which ties with the 0.67 eV of predicting none. Compounds and interface energies are unchecked. That comparison came before terminated faces were made to keep their order, and a rerun of most of those cases was no better. The calculated gap is 5.30 eV, against a measured 5.47 (as quoted by Baumann and Nemanich, Journal of Applied Physics 83, 2072, 1998). So these values are this method's, and aren't known to be a real contact's.", "properties": {}}, "notes": ["with one cell, the barrier is that of the arrangement found, and another search could give a different one", "every interface is clean and at 0 K; the search lets the outer 3 to 4 Å of each crystal mix, which for a reactive metal can take up most or all of the contact, as that may be only 11 Å thick", "the search is short and can miss the lowest arrangement, and the barriers have no image lowering or band bending", "the k-mesh is shifted to leave out the zone's centre, so states at a band's very edge aren't sampled; a negative barrier means that the Fermi level lies in the band, and its size is rough", "VASP supplied the band edges' small steps from the k-mesh to the true extrema, and the spin–orbit shift"], "electron_barrier_eV": 3.62, "hole_barrier_eV": 1.67, "hse06_band_gap_eV": 5.3, "interface_energy_J_per_m2": 2.06, "interface_energy_with_no_reservoir_J_per_m2": 2.96, "values_are": "means over the cells", "cells_without_a_result": 0, "barrier_standard_error_eV": 0.28, "barrier_standard_error_is": "from the difference between a cell's two interfaces", "chemical_potentials_against_the_elements_eV": {"C": 0.0, "Rh": -1.43, "O": -0.71}, "cells": [{"contact_face": "(100)", "contact_strains_percent": [4.4, -1.3], "area_angstrom2": 57.1, "formula": "C180O57Rh24", "electron_barrier_eV": 3.62, "hole_barrier_eV": 1.67, "interface_energy_J_per_m2": 2.06, "rough_electron_barriers_at_the_semiconductors_upper_and_lower_faces_from_the_field_in_its_middle_eV": [3.9, 3.34], "k_mesh": [4, 4, 1], "largest_force_eV_per_angstrom": 0.312, "relaxation_settled": true, "thickest_mixed_layer_angstrom": 0.0, "contact_atoms": 81, "contact_atoms_over_3.6_angstrom_from_the_semiconductors": 53, "structure_from_the_learned_potential": {"lattice_angstrom": [[-7.553, 0.0, 0.0], [-2.518, -7.553, 0.0], [-0.019, -3.19, 32.702]], "species": ["O", "O", "O", "O", "O", "O", "O", "O", "Rh", "Rh", "Rh", "Rh", "O", "O", "O", "O", "O", "O", "O", "O", "C", "C", "C", "C", "C", "C", "C", "C", "C", "C", "C", "C", "C", "C", "C", "C", "C", "C", "C", "C", "C", "C", "C", "C", "C", "C", "C", "C", "C", "C", "C", "C", "C", "C", "C", "C", "C", "C", "C", "C", "C", "C", "C", "C", "C", "C", "C", "C", "C", "C", "C", "C", "C", "C", "C", "C", "C", "C", "C", "C", "C", "C", "C", "C", "C", "C", "C", "C", "C", "C", "C", "C", "C", "C", "C", "C", "C", "C", "C", "C", "C", "C", "C", "C", "C", "C", "C", "C", "C", "C", "C", "C", "C", "C", "C", "C", "C", "C", "C", "C", "C", "C", "C", "C", "C", "C", "C", "C", "C", "C", "C", "C", "C", "C", "C", "C", "C", "C", "C", "C", "C", "C", "C", "C", "C", "C", "C", "C", "C", "C", "C", "C", "C", "C", "C", "C", "C", "C", "C", "C", "C", "C", "C", "C", "C", "C", "C", "C", "C", "C", "C", "C", "C", "C", "C", "C", "C", "C", "C", "C", "C", "C", "C", "C", "C", "C", "C", "C", "C", "C", "C", "C", "C", "C", "C", "C", "C", "C", "C", "C", "O", "O", "O", "O", "O", "O", "O", "O", "O", "Rh", "Rh", "Rh", "Rh", "O", "O", "O", "O", "O", "O", "O", "O", "Rh", "Rh", "Rh", "Rh", "O", "O", "O", "O", "O", "O", "O", "O", "Rh", "Rh", "Rh", "Rh", "O", "O", "O", "O", "O", "O", "O", "O", "Rh", "Rh", "Rh", "Rh", "O", "O", "O", "O", "O", "O", "O", "O", "Rh", "Rh", "Rh", "Rh"], "cartesian_positions_angstrom": [[-3.223, -2.498, -13.465], [-0.72, -0.594, -13.43], [-8.298, -6.27, -13.397], [-5.782, -4.393, -13.353], [-8.274, -3.429, -13.258], [-5.738, -1.578, -13.248], [-5.764, -7.258, -13.196], [-3.278, -5.351, -13.177], [-4.068, -1.268, -12.321], [-9.185, -4.946, -12.252], [-6.638, -3.057, -12.256], [-4.124, -6.894, -12.219], [-2.408, -0.968, -11.158], [-7.515, -4.402, -11.135], [-2.538, -3.733, -11.015], [-2.437, -6.414, -11.009], [-7.574, -1.767, -10.912], [-5.022, -3.13, -10.859], [-5.141, -5.895, -10.839], [-5.137, -0.385, -10.79], [-2.507, -0.699, -9.823], [-7.551, -1.329, -9.774], [-5.028, -3.746, -9.768], [-2.527, -4.227, -9.768], [-7.549, -4.383, -9.741], [-5.054, -1.02, -9.734], [-2.531, -5.899, -9.729], [-5.052, -6.58, -9.675], [-7.55, -5.879, -9.476], [-3.77, -1.188, -8.987], [-1.263, -1.166, -8.974], [-6.285, -3.889, -8.955], [-6.299, -1.244, -8.935], [-3.773, -3.852, -8.942], [-8.821, -3.894, -8.932], [-8.817, -6.245, -8.858], [-3.778, -6.281, -8.863], [-6.302, -6.3, -8.815], [-1.278, -2.539, -8.113], [-3.753, -2.51, -8.099], [-6.302, -2.543, -8.067], [-8.832, -7.532, -8.012], [-3.736, -7.535, -7.989], [-3.812, -5.042, -7.967], [-6.331, -7.542, -7.969], [-6.238, -5.041, -7.938], [-8.828, -5.027, -7.909], [-2.517, -2.518, -7.174], [-7.563, -2.521, -7.176], [-5.029, -2.517, -7.174], [-5.033, -7.553, -7.109], [-7.553, 0.002, -7.107], [-7.57, -7.55, -7.104], [-2.537, -5.034, -7.075], [-7.544, -5.026, -7.074], [-5.023, -5.032, -7.064], [-2.513, -1.264, -6.246], [-7.548, -1.265, -6.248], [-5.047, -1.265, -6.247], [-2.525, -3.764, -6.232], [-7.555, -3.763, -6.234], [-5.032, -3.755, -6.229], [-7.558, -6.289, -6.206], [-2.521, -6.299, -6.207], [-5.034, -6.299, -6.202], [-1.254, -1.272, -5.349], [-3.782, -1.272, -5.354], [-6.296, -1.267, -5.345], [-3.779, -3.761, -5.336], [-1.261, -3.767, -5.344], [-6.297, -3.761, -5.343], [-8.816, -6.294, -5.327], [-3.774, -6.303, -5.325], [-6.298, -6.298, -5.326], [-6.296, 0.001, -4.449], [-1.258, -2.521, -4.45], [-3.776, -0.008, -4.455], [-3.777, -5.034, -4.446], [-3.777, -2.515, -4.446], [-6.293, -5.029, -4.448], [-1.257, -0.007, -4.448], [-6.294, -2.517, -4.451], [-8.813, -5.033, -4.448], [-2.518, -5.036, -3.561], [-2.518, -2.518, -3.561], [-7.553, -5.036, -3.561], [-7.553, -2.518, -3.561], [-7.553, 0.0, -3.561], [-5.036, -5.036, -3.561], [-5.036, -2.518, -3.561], [-5.036, 0.0, -3.561], [-2.518, 0.0, -3.561], [-2.518, -3.777, -2.67], [-2.518, -1.259, -2.67], [-7.553, -3.777, -2.67], [-7.553, -1.259, -2.67], [-2.518, -6.294, -2.67], [-5.036, -3.777, -2.67], [-5.036, -1.259, -2.67], [-7.553, -6.294, -2.67], [-5.036, -6.294, -2.67], [-8.812, -6.294, -1.78], [-1.259, -3.777, -1.78], [-6.294, -6.294, -1.78], [-6.294, -3.777, -1.78], [-6.294, -1.259, -1.78], [-3.777, -6.294, -1.78], [-3.777, -3.777, -1.78], [-3.777, -1.259, -1.78], [-1.259, -1.259, -1.78], [-8.812, -5.036, -0.89], [-1.259, -2.518, -0.89], [-6.294, -5.036, -0.89], [-6.294, -2.518, -0.89], [-6.294, 0.0, -0.89], [-3.777, -5.036, -0.89], [-3.777, -2.518, -0.89], [-3.777, 0.0, -0.89], [-1.259, 0.0, -0.89], [-7.553, -7.553, 0.0], [-7.553, -5.036, 0.0], [-5.036, -7.553, 0.0], [-5.036, -5.036, 0.0], [-5.036, -2.518, 0.0], [-2.518, -7.553, 0.0], [-2.518, -5.036, 0.0], [-2.518, -2.518, 0.0], [-7.553, -2.518, 0.0], [-7.553, -6.294, 0.89], [-7.553, -3.777, 0.89], [-5.036, -6.294, 0.89], [-5.036, -3.777, 0.89], [-5.036, -1.259, 0.89], [-2.518, -6.294, 0.89], [-2.518, -3.777, 0.89], [-2.518, -1.259, 0.89], [-7.553, -1.259, 0.89], [-3.777, -1.259, 1.78], [-6.294, -6.294, 1.78], [-1.259, -1.259, 1.78], [-3.777, -6.294, 1.78], [-3.777, -3.777, 1.78], [-6.294, -1.259, 1.78], [-8.812, -6.294, 1.78], [-8.812, -3.777, 1.78], [-6.294, -3.777, 1.78], [-6.294, -7.553, 2.67], [-6.294, -5.036, 2.67], [-3.777, -7.553, 2.67], [-3.777, -5.036, 2.67], [-3.777, -2.518, 2.67], [-8.812, -7.553, 2.67], [-8.812, -5.036, 2.67], [-1.259, -2.518, 2.67], [-6.294, -2.518, 2.67], [-2.518, -2.518, 3.561], [-2.518, 0.0, 3.561], [-7.553, -2.518, 3.561], [-2.518, -7.553, 3.561], [-2.518, -5.036, 3.561], [-5.036, -2.518, 3.561], [-7.553, -7.553, 3.561], [-7.553, -5.036, 3.561], [-5.036, -5.036, 3.561], [-2.515, -3.776, 4.415], [-7.559, -3.775, 4.412], [-5.032, -3.775, 4.413], [-5.054, -6.301, 4.433], [-7.555, -6.292, 4.441], [-2.525, -6.294, 4.444], [-7.555, -1.254, 4.498], [-2.512, -1.257, 4.502], [-5.039, -1.261, 4.506], [-6.295, -3.778, 5.255], [-3.745, -3.793, 5.286], [-1.285, -3.777, 5.291], [-3.814, -6.298, 5.292], [-6.324, -6.278, 5.344], [-8.781, -6.272, 5.327], [-3.783, -1.273, 5.42], [-1.24, -1.236, 5.424], [-6.3, -1.276, 5.438], [-3.787, -5.052, 6.118], [-6.324, -4.971, 6.161], [-1.234, -2.563, 6.218], [-8.823, -5.006, 6.226], [-6.28, -2.648, 6.264], [-6.308, -7.496, 6.301], [-3.759, -2.628, 6.296], [-3.792, -7.448, 6.31], [-8.832, -7.459, 6.301], [-5.038, -4.843, 6.922], [-2.574, -5.36, 7.022], [-7.552, -2.93, 7.057], [-2.454, -2.654, 7.065], [-7.573, -4.607, 7.076], [-5.061, -0.024, 7.102], [-2.524, -7.019, 7.153], [-5.007, -3.125, 7.159], [-5.064, -7.325, 7.193], [-5.096, -5.948, 7.871], [-2.542, -0.584, 8.243], [-2.815, -4.884, 8.25], [-2.373, -2.832, 8.239], [-7.53, -2.342, 8.27], [-5.139, -0.308, 8.29], [-7.498, -5.029, 8.391], [-4.992, -2.958, 8.501], [-2.433, -7.22, 8.519], [-6.694, -3.49, 9.582], [-9.168, -5.506, 9.596], [-4.166, -1.48, 9.611], [-4.115, -7.152, 9.67], [-8.367, -3.881, 10.489], [-5.801, -1.943, 10.578], [-5.798, -7.541, 10.603], [-3.201, -5.766, 10.686], [-0.765, -0.982, 10.707], [-5.791, -4.762, 10.77], [-3.324, -2.809, 10.752], [-8.262, -6.645, 10.836], [-6.616, -6.278, 11.809], [-6.632, -0.634, 11.767], [-1.628, -2.516, 11.72], [-4.112, -4.384, 11.767], [-4.938, -0.306, 12.742], [-7.471, -2.214, 12.674], [-2.416, -4.071, 12.708], [-4.921, -5.946, 12.745], [-7.446, -5.006, 13.001], [-2.4, -6.924, 13.006], [-2.406, -1.251, 12.976], [-4.943, -3.135, 12.984], [-9.146, -5.336, 13.935], [-4.1, -7.232, 13.938], [-4.11, -1.573, 13.931], [-6.642, -3.44, 13.932], [-5.808, -7.55, 14.876], [-5.815, -1.871, 14.873], [-8.34, -3.754, 14.881], [-3.29, -5.655, 14.885], [-8.326, -6.599, 15.17], [-0.774, -0.937, 15.179], [-3.295, -2.822, 15.172], [-5.813, -4.703, 15.167], [-6.622, -6.286, 16.113], [-6.624, -0.619, 16.121], [-1.599, -2.5, 16.125], [-4.11, -4.395, 16.118], [-4.927, -0.304, 17.076], [-7.453, -2.177, 17.081], [-2.405, -4.073, 17.049], [-4.924, -5.982, 17.058], [-7.437, -5.005, 17.318], [-2.413, -6.921, 17.335], [-2.421, -1.25, 17.365], [-4.922, -3.12, 17.338], [-9.131, -5.326, 18.262], [-4.118, -7.24, 18.295], [-4.127, -1.564, 18.316], [-6.615, -3.445, 18.285]]}, "structure_relaxed_in_r2scan": {"lattice_angstrom": [[-7.553, 0.0, 0.0], [-2.518, -7.553, 0.0], [-0.029, -3.193, 32.844]], "species": ["O", "O", "O", "O", "O", "O", "O", "O", "Rh", "Rh", "Rh", "Rh", "O", "O", "O", "O", "O", "O", "O", "O", "C", "C", "C", "C", "C", "C", "C", "C", "C", "C", "C", "C", "C", "C", "C", "C", "C", "C", "C", "C", "C", "C", "C", "C", "C", "C", "C", "C", "C", "C", "C", "C", "C", "C", "C", "C", "C", "C", "C", "C", "C", "C", "C", "C", "C", "C", "C", "C", "C", "C", "C", "C", "C", "C", "C", "C", "C", "C", "C", "C", "C", "C", "C", "C", "C", "C", "C", "C", "C", "C", "C", "C", "C", "C", "C", "C", "C", "C", "C", "C", "C", "C", "C", "C", "C", "C", "C", "C", "C", "C", "C", "C", "C", "C", "C", "C", "C", "C", "C", "C", "C", "C", "C", "C", "C", "C", "C", "C", "C", "C", "C", "C", "C", "C", "C", "C", "C", "C", "C", "C", "C", "C", "C", "C", "C", "C", "C", "C", "C", "C", "C", "C", "C", "C", "C", "C", "C", "C", "C", "C", "C", "C", "C", "C", "C", "C", "C", "C", "C", "C", "C", "C", "C", "C", "C", "C", "C", "C", "C", "C", "C", "C", "C", "C", "C", "C", "C", "C", "C", "C", "C", "C", "C", "C", "C", "C", "C", "C", "C", "C", "O", "O", "O", "O", "O", "O", "O", "O", "O", "Rh", "Rh", "Rh", "Rh", "O", "O", "O", "O", "O", "O", "O", "O", "Rh", "Rh", "Rh", "Rh", "O", "O", "O", "O", "O", "O", "O", "O", "Rh", "Rh", "Rh", "Rh", "O", "O", "O", "O", "O", "O", "O", "O", "Rh", "Rh", "Rh", "Rh", "O", "O", "O", "O", "O", "O", "O", "O", "Rh", "Rh", "Rh", "Rh"], "cartesian_positions_angstrom": [[-3.241, -2.483, -13.547], [-0.739, -0.566, -13.504], [-8.316, -6.241, -13.482], [-5.802, -4.38, -13.422], [-8.298, -3.393, -13.248], [-5.739, -1.575, -13.282], [-5.792, -7.228, -13.204], [-3.303, -5.306, -13.176], [-4.055, -1.262, -12.351], [-9.178, -4.935, -12.276], [-6.631, -3.049, -12.268], [-4.124, -6.87, -12.239], [-2.406, -0.957, -11.168], [-7.508, -4.421, -11.144], [-2.547, -3.728, -11.02], [-2.437, -6.416, -11.032], [-7.597, -1.802, -10.898], [-5.016, -3.138, -10.882], [-5.141, -5.876, -10.833], [-5.16, -0.485, -10.833], [-2.513, -0.7, -9.827], [-7.562, -1.333, -9.776], [-5.027, -3.751, -9.793], [-2.53, -4.233, -9.781], [-7.546, -4.399, -9.753], [-5.057, -1.028, -9.73], [-2.534, -5.908, -9.742], [-5.052, -6.575, -9.678], [-7.553, -5.896, -9.501], [-3.77, -1.185, -8.983], [-1.272, -1.168, -8.974], [-6.288, -3.885, -8.967], [-6.306, -1.235, -8.934], [-3.776, -3.85, -8.95], [-8.822, -3.894, -8.945], [-8.83, -6.237, -8.856], [-3.779, -6.284, -8.873], [-6.298, -6.295, -8.82], [-1.269, -2.541, -8.123], [-3.758, -2.514, -8.105], [-6.308, -2.542, -8.076], [-8.827, -7.526, -8.01], [-3.729, -7.535, -7.994], [-3.813, -5.043, -7.974], [-6.329, -7.536, -7.97], [-6.242, -5.043, -7.948], [-8.825, -5.022, -7.913], [-2.515, -2.516, -7.187], [-7.564, -2.528, -7.178], [-5.036, -2.519, -7.181], [-5.027, -7.554, -7.114], [-7.548, 0.0, -7.105], [-7.569, -7.552, -7.107], [-2.538, -5.028, -7.08], [-7.543, -5.033, -7.077], [-5.022, -5.031, -7.074], [-2.516, -1.265, -6.251], [-7.547, -1.272, -6.248], [-5.042, -1.266, -6.25], [-2.529, -3.76, -6.236], [-7.554, -3.769, -6.233], [-5.032, -3.76, -6.234], [-7.555, -6.295, -6.205], [-2.521, -6.293, -6.21], [-5.036, -6.298, -6.211], [-1.256, -1.265, -5.355], [-3.78, -1.266, -5.35], [-6.292, -1.27, -5.348], [-3.782, -3.763, -5.341], [-1.263, -3.765, -5.345], [-6.294, -3.762, -5.342], [-8.816, -6.294, -5.328], [-3.778, -6.299, -5.329], [-6.294, -6.296, -5.329], [-6.295, -0.003, -4.45], [-1.259, -2.514, -4.454], [-3.776, 0.001, -4.451], [-3.776, -5.033, -4.448], [-3.776, -2.517, -4.45], [-6.293, -5.031, -4.448], [-1.259, -0.002, -4.45], [-6.295, -2.517, -4.449], [-8.813, -5.032, -4.449], [-2.518, -5.036, -3.561], [-2.518, -2.518, -3.561], [-7.553, -5.036, -3.561], [-7.553, -2.518, -3.561], [-7.553, 0.0, -3.561], [-5.036, -5.036, -3.561], [-5.036, -2.518, -3.561], [-5.036, 0.0, -3.561], [-2.518, 0.0, -3.561], [-2.518, -3.777, -2.67], [-2.518, -1.259, -2.67], [-7.553, -3.777, -2.67], [-7.553, -1.259, -2.67], [-2.518, -6.294, -2.67], [-5.036, -3.777, -2.67], [-5.036, -1.259, -2.67], [-7.553, -6.294, -2.67], [-5.036, -6.294, -2.67], [-8.812, -6.294, -1.78], [-1.259, -3.777, -1.78], [-6.294, -6.294, -1.78], [-6.294, -3.777, -1.78], [-6.294, -1.259, -1.78], [-3.777, -6.294, -1.78], [-3.777, -3.777, -1.78], [-3.777, -1.259, -1.78], [-1.259, -1.259, -1.78], [-8.812, -5.036, -0.89], [-1.259, -2.518, -0.89], [-6.294, -5.036, -0.89], [-6.294, -2.518, -0.89], [-6.294, 0.0, -0.89], [-3.777, -5.036, -0.89], [-3.777, -2.518, -0.89], [-3.777, 0.0, -0.89], [-1.259, 0.0, -0.89], [-7.553, -7.553, 0.0], [-7.553, -5.036, 0.0], [-5.036, -7.553, 0.0], [-5.036, -5.036, 0.0], [-5.036, -2.518, 0.0], [-2.518, -7.553, 0.0], [-2.518, -5.036, 0.0], [-2.518, -2.518, 0.0], [-7.553, -2.518, 0.0], [-7.553, -6.294, 0.89], [-7.553, -3.777, 0.89], [-5.036, -6.294, 0.89], [-5.036, -3.777, 0.89], [-5.036, -1.259, 0.89], [-2.518, -6.294, 0.89], [-2.518, -3.777, 0.89], [-2.518, -1.259, 0.89], [-7.553, -1.259, 0.89], [-3.777, -1.259, 1.78], [-6.294, -6.294, 1.78], [-1.259, -1.259, 1.78], [-3.777, -6.294, 1.78], [-3.777, -3.777, 1.78], [-6.294, -1.259, 1.78], [-8.812, -6.294, 1.78], [-8.812, -3.777, 1.78], [-6.294, -3.777, 1.78], [-6.294, -7.553, 2.67], [-6.294, -5.036, 2.67], [-3.777, -7.553, 2.67], [-3.777, -5.036, 2.67], [-3.777, -2.518, 2.67], [-8.812, -7.553, 2.67], [-8.812, -5.036, 2.67], [-1.259, -2.518, 2.67], [-6.294, -2.518, 2.67], [-2.518, -2.518, 3.561], [-2.518, 0.0, 3.561], [-7.553, -2.518, 3.561], [-2.518, -7.553, 3.561], [-2.518, -5.036, 3.561], [-5.036, -2.518, 3.561], [-7.553, -7.553, 3.561], [-7.553, -5.036, 3.561], [-5.036, -5.036, 3.561], [-2.514, -3.774, 4.414], [-7.558, -3.776, 4.418], [-5.027, -3.776, 4.419], [-5.052, -6.3, 4.437], [-7.55, -6.294, 4.444], [-2.513, -6.295, 4.444], [-7.554, -1.255, 4.5], [-2.512, -1.259, 4.505], [-5.034, -1.26, 4.506], [-6.291, -3.771, 5.262], [-3.74, -3.796, 5.288], [-1.285, -3.778, 5.292], [-3.805, -6.297, 5.29], [-6.32, -6.276, 5.348], [-8.774, -6.272, 5.334], [-3.782, -1.281, 5.422], [-1.24, -1.233, 5.43], [-6.298, -1.27, 5.433], [-3.776, -5.052, 6.123], [-6.316, -4.972, 6.17], [-1.234, -2.566, 6.222], [-8.814, -5.004, 6.234], [-6.274, -2.633, 6.269], [-6.306, -7.502, 6.295], [-3.773, -2.633, 6.303], [-3.778, -7.443, 6.317], [-8.83, -7.464, 6.304], [-5.03, -4.848, 6.926], [-2.562, -5.354, 7.025], [-7.543, -2.92, 7.056], [-2.466, -2.65, 7.073], [-7.564, -4.595, 7.088], [-5.057, -0.027, 7.1], [-2.514, -7.027, 7.164], [-5.015, -3.139, 7.174], [-5.064, -7.326, 7.189], [-5.088, -5.946, 7.875], [-2.541, -0.569, 8.248], [-2.797, -4.891, 8.246], [-2.394, -2.798, 8.252], [-7.529, -2.329, 8.27], [-5.139, -0.369, 8.265], [-7.486, -5.01, 8.416], [-4.99, -2.989, 8.53], [-2.413, -7.22, 8.525], [-6.695, -3.461, 9.603], [-9.163, -5.447, 9.64], [-4.171, -1.48, 9.632], [-4.104, -7.146, 9.68], [-8.408, -3.812, 10.476], [-5.838, -1.877, 10.55], [-5.826, -7.49, 10.58], [-3.234, -5.716, 10.682], [-0.796, -0.944, 10.795], [-5.822, -4.712, 10.878], [-3.35, -2.782, 10.851], [-8.301, -6.595, 10.928], [-6.612, -6.293, 11.842], [-6.632, -0.63, 11.812], [-1.622, -2.523, 11.767], [-4.119, -4.393, 11.815], [-4.898, -0.369, 12.715], [-7.426, -2.261, 12.661], [-2.389, -4.108, 12.704], [-4.887, -6.008, 12.724], [-7.415, -5.077, 13.129], [-2.373, -6.977, 13.124], [-2.372, -1.307, 13.091], [-4.906, -3.191, 13.109], [-9.154, -5.341, 14.004], [-4.106, -7.24, 14.003], [-4.114, -1.58, 13.997], [-6.644, -3.455, 13.997], [-5.852, -7.51, 14.878], [-5.861, -1.835, 14.873], [-8.383, -3.711, 14.879], [-3.339, -5.61, 14.884], [-8.372, -6.557, 15.324], [-0.822, -0.894, 15.325], [-3.341, -2.778, 15.324], [-5.856, -4.665, 15.318], [-6.628, -6.295, 16.198], [-6.632, -0.632, 16.203], [-1.603, -2.51, 16.208], [-4.117, -4.401, 16.203], [-4.894, -0.356, 17.1], [-7.416, -2.243, 17.1], [-2.378, -4.135, 17.078], [-4.894, -6.038, 17.083], [-7.41, -5.066, 17.481], [-2.382, -6.975, 17.492], [-2.396, -1.308, 17.521], [-4.904, -3.18, 17.497], [-9.134, -5.341, 18.363], [-4.128, -7.253, 18.39], [-4.142, -1.573, 18.409], [-6.624, -3.46, 18.394]]}}], "notes_on_the_results": {"notes": ["the search could add or remove atoms at the chemical potentials given, as if from a reservoir, and the interface energy includes what that gained; had the two crystals been their only source, with pure elements left over, the same cells would give 2.96 J/m², or less if those elements reacted in turn"]}, "run_times": ["structure search with the learned potential PET-MAD, 3 runs (231 to 267 atoms): 1,065 to 1,483 s each on 16 vCPUs (Intel Xeon).", "r²SCAN relaxation in our DFT code (261 atoms): 444 s on 16 vCPUs (AMD EPYC).", "r²SCAN single point in our DFT code (261 atoms): 928 s on 16 vCPUs (AMD EPYC)."]}